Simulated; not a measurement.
{"formula": "Cr3AlC2", "space_group": "P6_3/mmc", "property": "Raman spectrum", "method": {"name": "harmonic modes at Γ, from force constants by displacements in r²SCAN", "program": "The DFT code, with our own scripts for the modes and their symmetries", "known_error": "In our tests on 8 metals, half of 23 measured Raman lines were met within 2.1%, but three were 13 to 15% off."}, "notes": ["Only a few kinds of bond are examined in naming a mode's motion, so it may also stretch others.", "The lines' areas aren't calculated.", "Scattering by magnons is left out.", "The k-points can move a metal's low modes far: in our tests a denser mesh raised one by half in one metal, and made a large imaginary one real in another.", "The remaining notes are on the crystal's structure and ground state.", "r²SCAN puts the magnetic metals Cr, Fe and Co too low in energy beside many of their compounds, so one that has been made can seem unstable, most of all where that element is among its competing phases.", "r²SCAN can give a metal moments that are too large, or that the real one lacks, and can choose the wrong order."], "caution": "Some of these results are doubtful; see the notes after them.", "structure": {"cell": {"a": 2.95, "c": 17.325}, "sites": [["Cr", "2a", 0, 0, 0], ["Cr", "4f", "1/3", "2/3", 0.1262], ["Al", "2b", 0, 0, 0.25], ["C", "4f", "1/3", "2/3", 0.5693]], "relaxed_in": "r²SCAN", "starting_structure": "a calculated one from the Open Quantum Materials Database"}, "values": {"lines_allowed_by_symmetry": 7, "strongest_line_cm-1": null, "strongest_line_percent_of_area": null, "strongest_line_efficiency_1e-9_per_cm_per_sr": null, "total_efficiency_1e-9_per_cm_per_sr": null, "lines": [{"frequency_cm-1": 118, "symmetry": "E2g", "kinetic_energy_and_motion": "Al 58%, Cr 39%"}, {"frequency_cm-1": 168, "symmetry": "E1g", "kinetic_energy_and_motion": "Cr 93%"}, {"frequency_cm-1": 188, "symmetry": "E2g", "kinetic_energy_and_motion": "Cr 54%, Al 42%"}, {"frequency_cm-1": 259, "symmetry": "A1g", "kinetic_energy_and_motion": "Cr 95%"}, {"frequency_cm-1": 641, "symmetry": "A1g", "kinetic_energy_and_motion": "C 95%; stretches Cr–C"}, {"frequency_cm-1": 658, "symmetry": "E1g", "kinetic_energy_and_motion": "C 93%; stretches Cr–C"}, {"frequency_cm-1": 660, "symmetry": "E2g", "kinetic_energy_and_motion": "C 93%; stretches Cr–C"}], "optical_modes_by_where_symmetry_allows_them": {"Raman": "2A1g + 2E1g + 3E2g", "infrared": "3A2u + 3E1u", "neither Raman nor infrared": "3B1g + 3B2u + 3E2u"}}, "ground_state": {"method": "r²SCAN", "program": "dft", "energy_above_hull_meV_per_atom": 34, "magnetic_order": "ferrimagnetic"}, "notes_on_the_results": {"notes": ["In r²SCAN the crystal has no gap, so any laser would be in resonance.", "A separate calculation of its harmonic spectrum, by frozen waves, found no imaginary mode at its own wavevectors."]}, "run_times": {"this_property": ["r²SCAN finite-difference Γ-point phonons with their ground state (12 atoms, 867 k-points, spin-polarised): 4.9 min on 16 vCPUs (Intel Xeon)."]}}